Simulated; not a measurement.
{"formula": "La(CO3)F", "space_group": "P-62m", "property": "point defect", "of": {"defect": "interstitial O"}, "method": {"name": "r²SCAN supercell at one k-point, searched from several starting structures in PBEsol, corrected for its size, and set against HSE06's band edges", "program": "VASP 6.6.1, with our DFT code for the band edges and the permittivity, and pydefect 0.10.1 for the correction", "known_error": "This sort of defect wasn't checked systematically, but donors' levels deeper than 0.1 eV were 0.4 eV from measured ones on average, and anion vacancies' 0.6 eV; formation energies were 0.5 eV off for Schottky and Frenkel pairs, nearly all in halides, and a like calculation of neutral oxygen vacancies was 0.8 eV off."}, "notes": ["Charges from 0 to −2 were calculated, in a supercell of 108 atoms whose images lie 9.8 Å apart. There, at one mean-value k-point, away from Γ, VASP relaxed twelve defect structures with PBEsol, and then, with r²SCAN, the best at each charge that the defect held. A relaxation stops, often at its first step in the second functional, once it is predicted to gain under 4 meV more in the first or 8 meV in the second, and that gain is counted. One that runs out of steps may have up to 50 meV left. The size correction (after Kumagai and Oba) uses a static permittivity of 12.6 to 13.6 by axis.", "The remaining notes are on the crystal's structure and ground state.", "The gap in r²SCAN is typically 20 to 30% too narrow, by our tests."], "caution": "Some of these results are doubtful; see the notes after them.", "values": {"stable_charges": null, "transition_levels": null, "formation_energy_with_fermi_level_at_valence_band_top_eV": null, "formation_energy_with_fermi_level_in_mid_gap_eV": null}, "structure": {"cell": {"a": 7.254, "c": 4.922}, "sites": [["La", "3f", 0.3271, 0, 0], ["C", "3g", 0.6015, 0, 0.5], ["O", "3g", 0.4231, 0, 0.5], ["O", "6i", 0.6853, 0, 0.2715], ["F", "1a", 0, 0, 0], ["F", "2c", "1/3", "2/3", 0]], "relaxed_in": "r²SCAN", "starting_structure": "a calculated one from the Materials Project"}, "ground_state": {"method": "r²SCAN", "program": "our DFT code", "energy_above_hull_meV_per_atom": 0, "magnetic_order": "none"}, "notes_on_the_results": {"notes": ["The band edges are HSE06's, by our DFT code, 6.8 eV apart. Aligned by the mean electrostatic potential, HSE06's valence-band top lies 0.85 eV below r²SCAN's, and its conduction-band bottom 1.06 eV above r²SCAN's, whose gap is 4.93 eV with the supercell's settings. Unless it is said below, a deep level stays put while those edges move, so its depth changes by that edge's shift.", "The defect's levels aren't settled, since at a charge of 0 the whole cell rearranged. Started from the same rearrangement, the perfect supercell falls by 0.46 eV in PBEsol, so at the search's rough settings the crystal itself isn't stable.", "The study goes on without counting those runs of the defect, so none of the numbers below is settled. As the Fermi level rises through the gap, the defect's charge goes from 0 to −2. (0/−2) lies 2.36 eV above the valence-band top and 4.48 eV below the conduction-band bottom. It takes more than one electron at once (negative U), and there the charge −1 lies 0.61 eV higher.", "At a charge of −2, it has 3 La at 2.18 to 2.23 Å, and one F atom has moved 2.9 Å away from it. At a charge of 0, it has 1 O at 1.44 Å, and one F atom has moved 0.7 Å away from it.", "Formation energy, not settled: 0.82 eV with the Fermi level in mid-gap (2.94 eV at the valence-band top and −6.01 eV at the conduction-band bottom), under the conditions of growth that favour the defect most, with a chemical potential, counted from the element at 0 K, of −1.10 eV for O, in equilibrium with O₂ gas at 1000 K and 1 bar. Under the conditions that favour it least, it costs 1.46 eV more. Where the energy is below zero, the defect would form until it had moved the Fermi level.", "At a charge of 0 and −2 at least one starting structure didn't settle, or rearranged the whole cell, and is left out. Much of the conduction-band bottom lies on La, whose 4f levels r²SCAN misplaces, so the defect's levels are less sure than usual. No run was made at a positive charge, since the search stops where PBEsol shows no level of the defect's own for more holes, so such a state isn't ruled out.", "These further numbers aren't settled. Another state at a charge of 0 isn't counted, since the whole cell rearranged. If it is counted, then by r²SCAN's own states, at 0, −1 and −2, (0/−2) lies 2.58 eV above the valence-band top. A rearranged cell's energy may include the 0.46 eV that the perfect supercell gains too.", "Only its likeliest places were calculated, so a lower one may have been missed. At a charge of −2 it has pushed one F so far that it may have taken that atom's site, and left that atom as the interstitial. The two may then cost less apart. Only the nearest neighbours are listed, so longer bonds may be left out."]}, "run_times": {"this_property": ["Our DFT code, r²SCAN single point (18 atoms, 80 k-points): 11 s on 4 vCPUs (AMD EPYC).", "Our DFT code, HSE06 single point with band energies (18 atoms, 36 k-points, bands at 2 k-points): 55 s on 16 vCPUs (AMD EPYC).", "Our DFT code, r²SCAN single point with band energies (18 atoms, 96 k-points, bands at 4 k-points): 11 s on 4 vCPUs (AMD EPYC).", "Our DFT code, r²SCAN DFPT Γ-point phonons, permittivity and Born charges with their ground state (18 atoms, 80 k-points, further k-points of its own for the field's response): 50 s on 16 vCPUs (AMD EPYC).", "pydefect, finite-size charge corrections, 8 runs: 2 to 4 s each on 4 vCPUs, summing to 22 s.", "Its runs, timed or not, include those on the perfect crystal, and any on an element, but not those behind its hull of competing phases."]}}